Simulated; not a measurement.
{"formula": "Hf2TiNi4As4", "space_group": "Pm", "property": "plasma frequency and Fermi velocity", "method": {"name": "r²SCAN", "program": "The DFT code and BoltzTraP2 26.3.1", "known_error": "In our tests on 28 metals, its plasma frequencies missed the measured ones by 13% in the median and were mostly too high, most of all in the magnets Fe and FeSn, at 1.7 and 2.6 times the measured."}, "notes": ["BoltzTraP2 interpolated the bands from 893 irreducible k-points. The sums over the Fermi surface are at 300 K, without spin–orbit coupling. The plasma frequency is Drude's, unscreened. All electrons are taken to have one mean free path λ, which isn't calculated. Correlations that make electrons heavier are left out."], "caution": "Some of these results are doubtful; see the notes after them.", "structure": {"cell": {"a": 6.316, "b": 3.763, "c": 7.126, "beta": 89.9}, "sites": [["Hf", "1a", 0, 0, 0], ["Hf", "1b", 0.4595, 0.5, 0.4915], ["Ti", "1a", 0.5116, 0, 0.8658], ["Ni", "1a", 0.1266, 0, 0.626], ["Ni", "1a", 0.5984, 0, 0.2383], ["Ni", "1b", 0.3424, 0.5, 0.121], ["Ni", "1b", 0.8348, 0.5, 0.7393], ["As", "1a", 0.215, 0, 0.3071], ["As", "1a", 0.7544, 0, 0.5542], ["As", "1b", 0.224, 0.5, 0.8062], ["As", "1b", 0.7155, 0.5, 0.0689]], "relaxed_in": "r²SCAN", "starting_structure": "a calculated one from the Open Quantum Materials Database"}, "values": {"plasma_frequency_eV": 1.08, "rms_fermi_velocity_1e5_m_per_s": 1.9, "resistivity_times_mean_free_path_1e-16_ohm_m2": 91.3, "lowest_plasma_frequency_eV": 0.87, "highest_plasma_frequency_eV": 1.2, "resistivity_times_mean_free_path_along_best_axis_1e-16_ohm_m2": 77.2, "resistivity_times_mean_free_path_along_worst_axis_1e-16_ohm_m2": 135}, "ground_state": {"method": "r²SCAN", "program": "dft", "energy_above_hull_meV_per_atom": 13, "magnetic_order": "none"}, "notes_on_the_results": {"notes": ["The plasma frequency is 1.20 eV along b, 1.14 at 8° from [101] and 0.87 at 15° from [10−1], with a root mean square of 1.08. On their own k-mesh, these sums have 0.19 states per eV and atom at the Fermi level.", "The resistivity times λ is 77.2 × 10⁻¹⁶ Ω m² along b, 80.1 at 6° from [101] and 135 at 13° from [10−1], with a harmonic mean of 91.3.", "In this method it has few carriers, whose number rests on a slight overlap of the bands, so these figures are only rough.", "The remaining notes are on the crystal's structure and ground state.", "The crystal lies 13 meV per atom above another structure of this formula, one from OQMD in space group Pm too but with its atoms arranged differently."]}, "run_times": {"this_property": ["r²SCAN single point with band energies, 5 runs (11 atoms, 270 k-points): from 23 s (bands at 130 k-points) to 66 s (bands at 320 k-points) on 16 vCPUs (AMD EPYC), summing to 3.8 min.", "BoltzTraP2, band interpolation and Boltzmann transport, 3 runs (11 atoms, 4 bands): from 2 s (130 irreducible k-points) to 4 s (893 irreducible k-points) on 4 vCPUs (Intel Xeon), summing to 8 s.", "Together these used 61 vCPU-minutes."]}}